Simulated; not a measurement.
{"formula": "Y2Ni2O7", "space_group": "Fd-3m", "property": "band gap", "method": {"name": "HSE06, without phonons or spin–orbit coupling, but for the values that name the coupling", "program": "dft", "known_error": "In our tests on eight compounds of Cr, Fe, Co or Ni without moments, HSE06's gap was always wider than the measured one, by 0.5 to 2.3 eV, about as much as it lay above plain r²SCAN's."}, "notes": ["If this gap lies between the filled and the empty d levels of Ni, HSE06 may overstate it, since in pyrite it sets such levels over 1 eV farther apart than GW does (Zhang and Jiang, 2021, Front. Chem. 9, 747972)."], "values": {"band_gap_eV": 1.82, "gap_type": "direct", "valence_top_at": "Γ", "conduction_bottom_at": "Γ", "least_direct_gap_eV": 1.82, "band_gap_with_spin_orbit_eV": 1.82}, "structure": {"origin_choice": 2, "cell": {"a": 9.81}, "sites": [["Y", "16c", 0, 0, 0], ["Ni", "16d", 0.5, 0.5, 0.5], ["O", "8a", 0.125, 0.125, 0.125], ["O", "48f", 0.4216, 0.125, 0.125]], "relaxed_in": "r²SCAN+U (U = 2.4 eV on Ni)", "starting_structure": "a calculated one from the Alexandria database"}, "ground_state": {"method": "r²SCAN+U", "program": "dft", "energy_above_hull_meV_per_atom": 66, "band_gap_eV": 0.87, "magnetic_order": "none"}, "notes_on_the_results": {"notes": ["Spin–orbit coupling doesn't change the gap in r²SCAN on this structure, and so is taken not to change HSE06's."]}, "run_times": {"this_property": ["HSE06 single point (22 atoms, 4×4×4 k-mesh): 24 s on 16 vCPUs (AMD EPYC).", "r²SCAN single point, 2 runs (22 atoms): 11 s (6×6×6 k-mesh) and 16 s (4×4×4 k-mesh) on 4 vCPUs (AMD EPYC).", "r²SCAN single point with band energies, 2 runs (22 atoms, 5×5×5 k-mesh): 11 s (bands at 5 k-points) and 17 s (bands at 29 k-points) on 4 vCPUs (AMD EPYC).", "r²SCAN+SOC single point with band energies (22 atoms, 4×4×4 k-mesh, with a search for the band edges): 63 s on 16 vCPUs (AMD EPYC).", "Together these used 27 vCPU-minutes.", "Of these, the runs added for a hybrid functional used 6.4 vCPU-minutes.", "Of these, the runs added for a study of the band edges with spin–orbit coupling used 20 vCPU-minutes."]}}